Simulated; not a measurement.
{"formula": "LaPd3Ga4", "space_group": "P4/mmm", "property": "optical response and colour of a metal", "method": {"name": "r²SCAN", "program": "dft", "known_error": "In our tests on 21 metals, its reflectance near 633 nm missed the measured one by 4 percentage points in the median, but by 19 to 28 in copper, TiN and AuAl₂, and in an earlier test by 38 in VN."}, "notes": ["The spectrum is that of independent particles, without local fields or spin–orbit coupling. The free electrons' damping isn't calculated, but taken as 0.1 eV. The transitions between bands are smeared by 0.1 eV, and their lifetimes, which would smooth peaks and dips, are left out.", "A reflectance is a flat surface's at normal incidence, and the colour is that of its mirror reflection in daylight. They and ε are means over polarisations. The film is free-standing and has that mean ε, and the sunlight is AM1.5G. The sphere is far smaller than the wavelength, and a value for a range is a mean over photon energy.", "r²SCAN misplaces the f levels of La, so the transitions from or to them are unreliable.", "The lowest plasmon is taken as the first energy at which ε₁ rises through zero with an ε₂ under 2, or under 5 if that zero is sharp. The strongest peak of energy loss can lie far higher. Over 8 eV ε₁ often grazes zero, so the plasmon can be many eV wide, and another zero could have counted. Its energy hasn't been tested against measurement."], "values": {"unscreened_plasma_energy_of_free_electrons_eV": 5.73, "least_unscreened_plasma_energy_over_polarisations_eV": 3.92, "polarisation_of_plasmon_and_onset": "across c", "lowest_plasmon_eV": 13.22, "interband_onset_eV": null, "reflectance_percent": {"450 nm": 49, "550 nm": 64, "633 nm": 69, "650 nm": 71}, "permittivity_at_633_nm": {"ε1": -12, "ε2": 13}, "interband_ε2": {"0.5 eV": 76, "0.75 eV": 38, "1 eV": 31, "1.25 eV": 30, "1.5 eV": 23, "2 eV": 12, "3 eV": 8.7, "5 eV": 5.3}, "plasmonic_quality_−ε1/ε2_at_633_nm": 0.91, "colour_CIELAB": {"L*": 84, "a*": -1, "b*": 12, "C*": 12}, "sunlight_absorbed_by_an_opaque_piece_percent": 31, "daylight_through_a_10_nm_film_percent": 33, "width_of_hyperbolic_range_eV": 0.0, "absorption_of_a_small_sphere_in_water_um2_per_um3": {"400 to 700 nm": 24, "700 to 1350 nm": 3.9}, "mean_interband_ε2_from_800_to_2500_nm": 35}, "structure": {"cell": {"a": 4.315, "c": 8.114}, "sites": [["La", "1a", 0, 0, 0], ["Pd", "1b", 0, 0, 0.5], ["Pd", "2h", 0.5, 0.5, 0.1653], ["Ga", "4i", 0, 0.5, 0.328]], "relaxed_in": "r²SCAN", "starting_structure": "a calculated one from the Alexandria database"}, "ground_state": {"method": "r²SCAN", "program": "dft", "energy_above_hull_meV_per_atom": 101, "magnetic_order": "none"}, "notes_on_the_results": {"notes": ["The free electrons' plasma energy is 5.73 eV (6.4 across c and 3.9 along c). The plasmon is given for light polarised across c, where the crystal conducts best. That polarisation's ε₁ first rises through zero at 6.37 eV, but with an ε₂ of 3.9 that is too damped to count as a plasmon. With such a loss a zero counts only if its width is under a fifth of its energy, and this one's width is 2.50 eV. The lowest zero that is sharp, or has little loss, is the plasmon at 13.22 eV.", "Up to 8 eV, the mean ε₂ of the transitions between bands has a local peak of 5.2 at 7.0 eV. For light polarised across c, the ε₂ of the transitions between bands is already over 1 at 0.3 eV, the lowest energy that is looked at, so no onset is given. A clear window, in which it stays under 1 just above the plasmon, is looked for only where the plasmon lies under 5 eV.", "At 633 nm, depending on the polarisation, it reflects 66% across c and 75% along c, a contrast of 9 points.", "The absorption of a small sphere of it in water has no strong, clear peak between 0.5 and 5 eV, but rises to 97 μm² per μm³ by 5 eV. The sphere's plasmon needs ε₁ near −3.5 and a small ε₂.", "From 2.75 eV to 3.42 eV, ε₁ is negative for one polarisation and positive for another, and that is the widest of several such stretches. But to count as hyperbolic it has to be larger in size than ε₂ in both, and no such range is 0.05 eV wide. Within that stretch it comes nearest at 3.08 eV, where ε is −3.5 + 8.1i across c and 2.4 + 11i along c."]}, "run_times": {"this_property": ["r²SCAN single point with independent-particle optics (8 atoms, 384 k-points, 192-point k-mesh for the optics, 134 bands, k·p interpolation between the k-points): 2.0 min on 4 vCPUs (Intel Xeon)."]}}